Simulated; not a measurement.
{"formula": "Ti3N2", "space_group": "P-3m1", "property": "Bader charges", "method": {"name": "r²SCAN, with Bader's analysis of the density", "program": "our DFT code", "known_error": "In our tests on over 100 crystals, our DFT code's and VASP's mean charges of an element differed by 0.01 e in the median, and by about 0.3 e at most, in perchlorates, where our DFT code's match a calculation with all the electrons."}, "notes": ["Sites are numbered by element in the order of the structure's list, and are given only where an element's atoms differ by 0.05 e or more.", "A Bader charge is not an oxidation state: in a salt it's usually smaller, and in an alloy it also counts how the atoms share the space.", "Our own script averages the atoms' charges, and gives any maximum of the density on a bond between two like atoms of a non-metal or metalloid to those atoms.", "Electrons between the atoms, as in an electride, count as an atom's unless the density has a maximum there."], "caution": "The crystal's structure or ground state is in some doubt; see the notes after the results.", "values": {"mean_charges_e": {"Ti": 1.26, "N": -1.89}, "charges_of_unlike_sites_e": {"Ti1": 1.75, "Ti2": 1.02}, "mean_basin_volumes_Å3": {"Ti": 11.2, "N": 11.4}}, "structure": {"cell": {"a": 3.011, "c": 7.171}, "sites": [["Ti", "1a", 0, 0, 0], ["Ti", "2d", "1/3", "2/3", 0.326], ["N", "2d", "1/3", "2/3", 0.8268]], "relaxed_in": "r²SCAN", "starting_structure": "a calculated one from the Alexandria database"}, "ground_state": {"method": "r²SCAN", "program": "our DFT code", "energy_above_hull_meV_per_atom": 86, "magnetic_order": "ferromagnetic", "kind_of_order_is_decided_in_this_method": false}, "notes_on_the_results": {"notes": ["The remaining notes are on the crystal's structure and ground state.", "Another structure of this formula, one built by analogy with a form of Hf₃N₂, in space group R-3m, lies 76 meV per atom below the crystal.", "The magnetic order is undecided, since a rougher run with opposed spins, which are slight within the atomic spheres, ended near or below parallel spins and wasn't followed up. DFT often gives a metal weak moments that the real one lacks, so this one's may not be real."]}, "run_times": {"this_property": ["Our DFT code, r²SCAN single point with Bader charges (5 atoms, 1,792 k-points, spin-polarised): 36 s on 4 vCPUs (AMD EPYC)."]}}